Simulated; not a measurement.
{"formula": "Ba2SrPoO6", "space_group": "R-3", "property": "spin–orbit splittings at the band edges", "method": {"name": "r²SCAN with spin–orbit coupling", "program": "dft", "known_error": "In our tests on 11 semiconductors with no atom heavier than tellurium, r²SCAN's split-off energies were typically 5% under the measured ones (in Carrier and Wei, arXiv:cond-mat/0403409), while its gaps are usually too narrow, and its spin splittings have had only one test against measurement (Sakano et al., arXiv:1205.3005)."}, "notes": ["The bands, and so the gap, were made self-consistent with spin–orbit coupling, with no atom moved.", "The crystal has an inversion, which with time reversal keeps every level twofold, so no band's spins are split.", "Coordinates of k are in the reciprocal axes of the conventional cell.", "The remaining notes are on the crystal's structure and ground state.", "Nearly all the compounds of Po from which the hull is built are copies of like elements' compounds, so a missing competing phase is likelier than usual."], "caution": "The crystal's structure or ground state is in some doubt; see the notes after the results.", "structure": {"cell": {"a": 6.255, "c": 14.948}, "sites": [["Ba", "6c", 0, 0, 0.2532], ["Sr", "3a", 0, 0, 0], ["Po", "3b", 0, 0, 0.5], ["O", "18f", 0.0342, 0.4507, 0.2455]], "relaxed_in": "r²SCAN", "starting_structure": "a guess, made by putting other elements into another crystal's structure, with its cell estimated from like compounds, by learned potentials and a fit to DFT's volumes"}, "values": {"r²SCAN_gap_without_the_coupling_eV": 2.46, "r²SCAN_gap_with_the_coupling_eV": 2.49, "valence_top_at": "zone-boundary point k = (0.5, 0, 0.5)", "conduction_bottom_at": "Γ", "valence_spin_splitting_meV": 0, "valence_spin_splitting_coefficient_α_eV_Å": 0, "conduction_spin_splitting_meV": 0, "conduction_spin_splitting_coefficient_α_eV_Å": 0}, "ground_state": {"method": "r²SCAN", "program": "dft", "energy_above_hull_meV_per_atom": 0, "magnetic_order": "none"}, "notes_on_the_results": {"notes": ["Without the coupling, neither edge is a threefold level that lies clear of the other bands, so no split-off energy is given.", "The remaining notes are on the crystal's structure and ground state.", "Spin–orbit coupling narrows the gap in r²SCAN little, if at all. In our tests on such compounds of Pb, Bi or Po, that gap was typically 20 to 30% narrower than HSE06's, which may itself be too wide."]}, "run_times": {"this_property": ["r²SCAN+SOC single point with band energies (10 atoms, 4×4×4 k-mesh, with a search for the band edges over many further k-points): 53 s on 16 vCPUs (AMD EPYC)."]}}